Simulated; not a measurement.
{"formula": "ZrMnAl", "space_group": "Imma", "property": "magnetic ground state among collinear orders", "method": {"name": "r²SCAN", "program": "dft", "known_error": "On metals of V to Ni other than oxides and halides in our tests, it told rightly whether a magnet has a net moment or is an antiferromagnet in 82 of 96, made strong magnets' net moments 14% too large on average, and gave moments to 13 of 22 that have no magnetic order. Its competing phases and elements may have used any of our builds. Put on one zero, their energies agreed within 0.13 meV per atom in nine of ten, but about one magnetic run in fifty ended in another state."}, "notes": ["The moments are spins alone, and a site's is that within a sphere whose radius is about 0.4 of its atom's shortest bond.", "Moments that are too large can reverse the polarisation's sign, as they do in iron.", "In our tests r²SCAN made most magnetic metals' net moments too large, a few by over half. A weak moment can be several times too large, and even a large one may not be real.", "r²SCAN's large moments on Mn made several metals' volumes over 5% too large in our tests."], "caution": "Some of these results are doubtful; see the notes after them.", "structure": {"cell": {"a": 5.34, "b": 5.307, "c": 7.362}, "sites": [["Zr", "4e", 0, 0.25, 0.6231], ["Mn", "4c", 0.25, 0.25, 0.25], ["Al", "4a", 0, 0, 0]], "relaxed_in": "r²SCAN", "starting_structure": "a calculated one from the Alexandria database"}, "values": {"magnetic_order": "ferrimagnetic", "kind_of_order_is_decided_in_this_method": true, "net_moment_μB_per_formula_unit": 2.39, "magnetisation_T": 0.53, "site_moments_μB": {"Zr": -0.66, "Mn": 3.42, "Al": -0.05}, "spin_polarisation_at_fermi_level_percent": -25, "list_of_orders": [{"order": "parallel spins on Mn with Zr opposed", "energy_meV_per_magnetic_atom": 0}, {"order": "spins opposed in all of the Mn–Mn pairs at 2.67 Å, half at 4.54 Å and all at 5.31 Å", "energy_meV_per_magnetic_atom": 34}, {"order": "spins opposed in half of the Mn–Mn pairs at 2.67 Å, half at 4.54 Å and none at 5.31 Å", "energy_meV_per_magnetic_atom": 48}, {"order": "spins opposed in all of the Mn–Mn pairs at 2.67 Å, all at 4.54 Å and none at 5.31 Å", "energy_meV_per_magnetic_atom": 49}]}, "ground_state": {"method": "r²SCAN", "program": "dft", "energy_above_hull_meV_per_atom": 26}, "notes_on_the_results": {"notes": ["By their coarse meshes of k-points, the list's energies can be several meV off.", "The polarisation is averaged over about 0.1 eV, and is negative since it favours the minority spin.", "The crystal lies 26 meV per atom above another structure of this formula, one from our own calculations in space group Cmcm.", "This is the lowest state found from 11 collinear starts. The list's distances and energies, per Mn, are from rougher runs with fewer k-points, on the structure relaxed from parallel spins. With the two compared states relaxed and with the full k-points, the best other state whose large spins aren't parallel lies 8.4 meV per Mn higher. The list leaves out further states, from +51 up.", "The best other state, which lay at +34 meV per Mn in the rougher runs, has relaxed into a structure that differs from the ground state's by a strain of up to 2.4% and shifts of up to 0.03 Å. A start with parallel spins that is relaxed from there reaches no clearly lower form."]}}